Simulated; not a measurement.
{"material": "amorphous Ta₀.₇Al₀.₃O₂.₂ on Si", "family": "amorphous insulators on silicon, germanium and other cubic channels", "design": {"channel": "Si", "host": "Ta", "guest": "Al", "share": 0.3, "nitrogen": 0}, "what": "one periodic stack of amorphous Ta₀.₇Al₀.₃O₂.₂ and Si(001), with two interfaces", "formula": "Al11Ta25O95Si88", "method": "A stack is periodic, with two abrupt interfaces on Si(001), and has no native oxide, interlayer, hydrogen or fixed charge. The insulator has just enough extra anions to take the electrons of the faces' cut bonds. The insulator was melted and quenched between the faces by the learned potential PET-MAD, with every mass set to 25 u, under restraints that keep the channel whole, its back bonds free of anions, the anions apart and the film unpolarised. Then r²SCAN relaxed it for up to about eight steps at one k-point, with the channel's inner planes held, and lined up the two sides by the potentials at their atoms. The insulator's edges are medians over 6 cells of the glass alone, which PET-MAD quenched and r²SCAN relaxed. They are from PBE0 with 1/ε∞ of exact exchange, in one snapshot of PET-MAD's zero-point and 300 K vibrations. The channel's edges are HSE06's at r²SCAN's lattice, with the valence edge raised as spin–orbit coupling raises r²SCAN's. The code is our DFT code, but for the channel's lattice and spin–orbit shift and the glass's ε∞, which are VASP's.", "check_against_measurements": {"summary": "This method failed its check, against internal photoemission from one group on 12 channels and photoemission from seven groups on silicon. Between channels, a change in the insulator's conduction edge over the channel's valence edge was 0.68 eV off (root mean square), where 0.5 was allowed and predicting no change gives 0.70. A change of insulator was 0.69 eV off for electrons, against 0.64, and 0.87 for holes, against 0.92. Without silica, both were about twice as far off as predicting no change. Against internal photoemission, the conduction edges of insulators other than silica lay 0.5 eV too low on silicon, on average, and 0.5 eV too high on germanium. Barriers for holes were 0.7 eV too high on average, and Al₂O₃'s and HfO₂'s on silicon 0.9 to 2.3 eV too high. Nine of the alloy channels weren't compared, SiGe among them. The channel's gap, which the barrier for electrons subtracts, is unchecked, as are the density, the permittivity and the bonds.", "properties": {}}, "caveats": ["The potential feels no long-range field, and it sets where the ions near the interface end up, and so the interface's dipole. Melting eight pairs again in r²SCAN moved their mean barriers by up to 0.7 eV, and the standard errors leave that out.", "A stack has a gap if r²SCAN gives it over 0.3 eV at its one k-point. The others are averaged in, and the mean is unsound if they are the majority.", "By our own rule, a cell is partly crystallised if its cations' strongest Bragg peak is over half a perfect crystal's. Glassy ones have 0.15 to 0.4 of it, and some lie between.", "The hybrid's gaps of these glasses can miss those of real films by about 2 eV either way. Silica's is 9.9 eV against a measured 8.9 (Afanas'ev and Stesmans, 2000)."], "against_photoemission": "This very pair wasn't compared. In the check's Ta₂O₅ on Si, the barrier for holes is 0.53 eV above one group's measured value. This design may miss by another amount.", "this_stack": {"electron_barrier_ev": -0.034, "hole_barrier_ev": 5.001, "r2scan_gap_at_one_k_point_ev": 0.08}, "mean_of_all_stacks": {"electron_barrier_ev": 0.531, "hole_barrier_ev": 4.439, "percent_with_a_gap": 70.0}, "partly_crystallised": false, "strongest_bragg_peak_of_the_cations": 0.215, "mean_atom_of_the_channel_faces": {"bonds_to_insulator_anions": 2.0, "bonds_to_insulator_cations": 0.0, "bonds_along_the_face": 0.0, "share_with_under_four_bonds": 0.0}, "largest_force_left_ev_angstrom": 0.111, "quench_ps": 13.8, "structure_from_learned_potential": {"lattice_angstrom": [[10.88, 0.0, 0.0], [0.0, 10.88, 0.0], [0.0, 0.0, 32.387]], "sites_fractional": [["Si", 0.0267, 0.0182, 0.4173], ["Si", 0.2344, 0.2222, 0.4171], ["Si", 0.0221, 0.518, 0.4142], ["Si", 0.2218, 0.7307, 0.4185], ["Si", 0.5048, 0.0099, 0.4211], ["Si", 0.7062, 0.2291, 0.4263], ["Si", 0.5167, 0.5287, 0.4191], ["Si", 0.7283, 0.7249, 0.4144], ["Si", 0.1286, 0.3699, 0.3765], ["Si", 0.3725, 0.1159, 0.3758], ["Si", 0.1224, 0.873, 0.3753], ["Si", 0.3732, 0.6306, 0.3777], ["Si", 0.6181, 0.3744, 0.3802], ["Si", 0.8666, 0.1288, 0.3837], ["Si", 0.6199, 0.8748, 0.3779], ["Si", 0.8719, 0.6183, 0.3749], ["Si", 0.9933, 0.2477, 0.3375], ["Si", 0.2487, 0.9952, 0.3342], ["Si", 0.996, 0.7482, 0.3348], ["Si", 0.252, 0.4996, 0.3359], ["Si", 0.4973, 0.249, 0.3365], ["Si", 0.7509, 0.0011, 0.3378], ["Si", 0.4973, 0.7522, 0.3353], ["Si", 0.7456, 0.4915, 0.3357], ["Si", 0.125, 0.125, 0.2939], ["Si", 0.375, 0.375, 0.2939], ["Si", 0.125, 0.625, 0.2939], ["Si", 0.375, 0.875, 0.2939], ["Si", 0.625, 0.125, 0.2939], ["Si", 0.875, 0.375, 0.2939], ["Si", 0.625, 0.625, 0.2939], ["Si", 0.875, 0.875, 0.2939], ["Si", 0.0, 0.0, 0.2519], ["Si", 0.25, 0.25, 0.2519], ["Si", 0.0, 0.5, 0.2519], ["Si", 0.25, 0.75, 0.2519], ["Si", 0.5, 0.0, 0.2519], ["Si", 0.75, 0.25, 0.2519], ["Si", 0.5, 0.5, 0.2519], ["Si", 0.75, 0.75, 0.2519], ["Si", 0.125, 0.375, 0.21], ["Si", 0.375, 0.125, 0.21], ["Si", 0.125, 0.875, 0.21], ["Si", 0.375, 0.625, 0.21], ["Si", 0.625, 0.375, 0.21], ["Si", 0.875, 0.125, 0.21], ["Si", 0.625, 0.875, 0.21], ["Si", 0.875, 0.625, 0.21], ["Si", 0.0, 0.25, 0.168], ["Si", 0.25, 0.0, 0.168], ["Si", 0.0, 0.75, 0.168], ["Si", 0.25, 0.5, 0.168], ["Si", 0.5, 0.25, 0.168], ["Si", 0.75, 0.0, 0.168], ["Si", 0.5, 0.75, 0.168], ["Si", 0.75, 0.5, 0.168], ["Si", 0.125, 0.125, 0.126], ["Si", 0.375, 0.375, 0.126], ["Si", 0.125, 0.625, 0.126], ["Si", 0.375, 0.875, 0.126], ["Si", 0.625, 0.125, 0.126], ["Si", 0.875, 0.375, 0.126], ["Si", 0.625, 0.625, 0.126], ["Si", 0.875, 0.875, 0.126], ["Si", 0.9991, 0.0004, 0.0868], ["Si", 0.2483, 0.2541, 0.0837], ["Si", 0.998, 0.5022, 0.0813], ["Si", 0.2525, 0.7484, 0.0824], ["Si", 0.501, 0.0002, 0.0824], ["Si", 0.7462, 0.2546, 0.0828], ["Si", 0.4982, 0.5048, 0.0828], ["Si", 0.7525, 0.7461, 0.0837], ["Si", 0.1237, 0.3764, 0.0391], ["Si", 0.3815, 0.1373, 0.0421], ["Si", 0.1241, 0.881, 0.0452], ["Si", 0.3766, 0.6273, 0.0372], ["Si", 0.6275, 0.3876, 0.0398], ["Si", 0.8728, 0.1199, 0.0454], ["Si", 0.6242, 0.8651, 0.0419], ["Si", 0.8784, 0.632, 0.0375], ["Si", 0.0159, 0.2179, 0.003], ["Si", 0.2309, 0.0273, 0.0063], ["Si", 0.9909, 0.7844, 0.9978], ["Si", 0.2679, 0.4816, 0.9957], ["Si", 0.484, 0.2845, 0.9976], ["Si", 0.7715, 0.9724, 0.0041], ["Si", 0.5225, 0.7335, 0.9925], ["Si", 0.7331, 0.528, 0.994], ["O", 0.6115, 0.7159, 0.5984], ["O", 0.7443, 0.549, 0.873], ["O", 0.3022, 0.2672, 0.4578], ["O", 0.2116, 0.5354, 0.954], ["Al", 0.6213, 0.1192, 0.9324], ["O", 0.2241, 0.4528, 0.5072], ["O", 0.3501, 0.5707, 0.7707], ["O", 0.4079, 0.369, 0.6472], ["O", 0.6099, 0.1143, 0.5468], ["O", 0.117, 0.9087, 0.829], ["O", 0.6995, 0.0288, 0.9661], ["O", 0.0758, 0.6368, 0.696], ["Ta", 0.9029, 0.1932, 0.9049], ["O", 0.3471, 0.2656, 0.7689], ["Ta", 0.4758, 0.0506, 0.689], ["O", 0.259, 0.7879, 0.4635], ["Al", 0.3622, 0.3824, 0.4879], ["O", 0.5034, 0.4331, 0.722], ["O", 0.4387, 0.5326, 0.5769], ["Al", 0.1163, 0.6304, 0.9251], ["O", 0.7357, 0.9653, 0.6033], ["Ta", 0.0624, 0.4958, 0.5091], ["O", 0.2075, 0.0254, 0.6169], ["O", 0.8606, 0.0822, 0.7187], ["Al", 0.8644, 0.4877, 0.9056], ["O", 0.5511, 0.2419, 0.9559], ["O", 0.3006, 0.9538, 0.8852], ["O", 0.5813, 0.5325, 0.8015], ["O", 0.1218, 0.6222, 0.4307], ["O", 0.8848, 0.9458, 0.8049], ["O", 0.3033, 0.6781, 0.7012], ["O", 0.405, 0.7599, 0.8264], ["O", 0.9975, 0.944, 0.4601], ["O", 0.7414, 0.147, 0.8966], ["O", 0.4532, 0.329, 0.528], ["O", 0.319, 0.152, 0.6861], ["O", 0.6873, 0.9106, 0.7565], ["Ta", 0.6867, 0.787, 0.7137], ["Ta", 0.6727, 0.1375, 0.6005], ["O", 0.2915, 0.4626, 0.8402], ["O", 0.8962, 0.6936, 0.8231], ["Ta", 0.9268, 0.2205, 0.6754], ["O", 0.2459, 0.1526, 0.8552], ["O", 0.1576, 0.6899, 0.7914], ["Al", 0.1562, 0.0127, 0.8676], ["O", 0.6261, 0.6287, 0.9804], ["O", 0.1994, 0.8394, 0.5457], ["O", 0.4873, 0.0085, 0.8252], ["O", 0.4747, 0.7976, 0.95], ["Ta", 0.493, 0.1521, 0.7821], ["O", 0.6015, 0.1206, 0.4315], ["O", 0.7302, 0.2783, 0.4728], ["O", 0.6057, 0.3084, 0.5994], ["O", 0.662, 0.1566, 0.7847], ["O", 0.7817, 0.0484, 0.4876], ["O", 0.4944, 0.0423, 0.9101], ["Ta", 0.2782, 0.6414, 0.831], ["Ta", 0.8108, 0.066, 0.7715], ["Al", 0.1972, 0.0377, 0.6714], ["Ta", 0.5289, 0.8546, 0.7983], ["Al", 0.3936, 0.9223, 0.9306], ["Ta", 0.3794, 0.3233, 0.6992], ["O", 0.4442, 0.9499, 0.4629], ["O", 0.8813, 0.8833, 0.9859], ["O", 0.4617, 0.0021, 0.7521], ["Al", 0.4645, 0.6883, 0.5789], ["O", 0.9958, 0.5668, 0.9003], ["O", 0.9003, 0.1987, 0.7933], ["O", 0.1103, 0.3058, 0.8054], ["O", 0.8058, 0.7893, 0.4514], ["Al", 0.9542, 0.2705, 0.5756], ["O", 0.5315, 0.0972, 0.6372], ["O", 0.4477, 0.2234, 0.8364], ["O", 0.1124, 0.9176, 0.6952], ["O", 0.9162, 0.3343, 0.7214], ["O", 0.5625, 0.663, 0.6885], ["Al", 0.7244, 0.1778, 0.5149], ["Ta", 0.271, 0.2996, 0.8216], ["Ta", 0.9525, 0.3622, 0.7775], ["O", 0.3773, 0.7441, 0.6207], ["O", 0.4914, 0.7653, 0.7495], ["Ta", 0.4518, 0.3648, 0.5838], ["O", 0.5687, 0.8923, 0.6817], ["O", 0.627, 0.626, 0.4314], ["O", 0.8266, 0.7977, 0.6798], ["O", 0.7844, 0.1683, 0.6467], ["O", 0.3727, 0.3783, 0.9841], ["O", 0.442, 0.7792, 0.5344], ["Ta", 0.7436, 0.8066, 0.5816], ["O", 0.5191, 0.2012, 0.7195], ["O", 0.8279, 0.461, 0.7969], ["O", 0.0214, 0.0811, 0.8866], ["O", 0.6522, 0.7677, 0.824], ["O", 0.884, 0.7121, 0.5866], ["O", 0.0662, 0.749, 0.9571], ["O", 0.9045, 0.3433, 0.88], ["O", 0.0754, 0.144, 0.6784], ["Ta", 0.4183, 0.7689, 0.6741], ["O", 0.2917, 0.9646, 0.9673], ["Ta", 0.0096, 0.7908, 0.6844], ["O", 0.2415, 0.425, 0.711], ["Ta", 0.999, 0.8134, 0.8011], ["O", 0.9826, 0.4037, 0.5467], ["O", 0.7244, 0.8218, 0.5255], ["Ta", 0.2237, 0.1206, 0.5707], ["O", 0.212, 0.6783, 0.8805], ["O", 0.3025, 0.2615, 0.5871], ["O", 0.1285, 0.1219, 0.4298], ["O", 0.0631, 0.4931, 0.7635], ["O", 0.1263, 0.1244, 0.9891], ["Al", 0.4012, 0.0798, 0.867], ["Ta", 0.1916, 0.5737, 0.7362], ["O", 0.9763, 0.4638, 0.4595], ["Ta", 0.8558, 0.9029, 0.4925], ["O", 0.9729, 0.7988, 0.7452], ["Ta", 0.0496, 0.7878, 0.5688], ["O", 0.049, 0.655, 0.5294], ["O", 0.0689, 0.1703, 0.5563], ["O", 0.7959, 0.4698, 0.9537], ["O", 0.3108, 0.0429, 0.5275], ["O", 0.9512, 0.9083, 0.5439], ["O", 0.9411, 0.2378, 0.9589], ["O", 0.4467, 0.4852, 0.4596], ["O", 0.7064, 0.649, 0.7491], ["O", 0.9689, 0.3076, 0.6278], ["Ta", 0.742, 0.6041, 0.8212], ["O", 0.0657, 0.7944, 0.627], ["Ta", 0.5225, 0.5785, 0.7503], ["Ta", 0.338, 0.8797, 0.5056], ["O", 0.8126, 0.2085, 0.5607], ["O", 0.3425, 0.9328, 0.6793]]}, "structure_after_r2scan": {"lattice_angstrom": [[10.88, 0.0, 0.0], [0.0, 10.88, 0.0], [0.0, 0.0, 32.387]], "sites_fractional": [["Si", 0.0305, 0.0223, 0.4192], ["Si", 0.2374, 0.2241, 0.4175], ["Si", 0.0234, 0.5193, 0.4145], ["Si", 0.2218, 0.7308, 0.4184], ["Si", 0.5094, 0.0108, 0.4205], ["Si", 0.7097, 0.2282, 0.4259], ["Si", 0.5214, 0.5319, 0.4202], ["Si", 0.7302, 0.7267, 0.4128], ["Si", 0.1302, 0.3711, 0.3773], ["Si", 0.3734, 0.1163, 0.3763], ["Si", 0.1223, 0.8753, 0.3765], ["Si", 0.375, 0.6307, 0.3788], ["Si", 0.6193, 0.3754, 0.3812], ["Si", 0.8688, 0.128, 0.3844], ["Si", 0.6211, 0.8758, 0.3772], ["Si", 0.8737, 0.6184, 0.3748], ["Si", 0.9948, 0.2483, 0.3377], ["Si", 0.2494, 0.9957, 0.3344], ["Si", 0.9976, 0.7494, 0.3349], ["Si", 0.2528, 0.5008, 0.3361], ["Si", 0.4986, 0.2498, 0.3367], ["Si", 0.7524, 0.0021, 0.3375], ["Si", 0.4972, 0.7522, 0.3352], ["Si", 0.7462, 0.4916, 0.3356], ["Si", 0.125, 0.125, 0.2939], ["Si", 0.375, 0.375, 0.2939], ["Si", 0.125, 0.625, 0.2939], ["Si", 0.375, 0.875, 0.2939], ["Si", 0.625, 0.125, 0.2939], ["Si", 0.875, 0.375, 0.2939], ["Si", 0.625, 0.625, 0.2939], ["Si", 0.875, 0.875, 0.2939], ["Si", 0.0, 0.0, 0.2519], ["Si", 0.25, 0.25, 0.2519], ["Si", 0.0, 0.5, 0.2519], ["Si", 0.25, 0.75, 0.2519], ["Si", 0.5, 0.0, 0.2519], ["Si", 0.75, 0.25, 0.2519], ["Si", 0.5, 0.5, 0.2519], ["Si", 0.75, 0.75, 0.2519], ["Si", 0.125, 0.375, 0.21], ["Si", 0.375, 0.125, 0.21], ["Si", 0.125, 0.875, 0.21], ["Si", 0.375, 0.625, 0.21], ["Si", 0.625, 0.375, 0.21], ["Si", 0.875, 0.125, 0.21], ["Si", 0.625, 0.875, 0.21], ["Si", 0.875, 0.625, 0.21], ["Si", 0.0, 0.25, 0.168], ["Si", 0.25, 0.0, 0.168], ["Si", 0.0, 0.75, 0.168], ["Si", 0.25, 0.5, 0.168], ["Si", 0.5, 0.25, 0.168], ["Si", 0.75, 0.0, 0.168], ["Si", 0.5, 0.75, 0.168], ["Si", 0.75, 0.5, 0.168], ["Si", 0.125, 0.125, 0.126], ["Si", 0.375, 0.375, 0.126], ["Si", 0.125, 0.625, 0.126], ["Si", 0.375, 0.875, 0.126], ["Si", 0.625, 0.125, 0.126], ["Si", 0.875, 0.375, 0.126], ["Si", 0.625, 0.625, 0.126], ["Si", 0.875, 0.875, 0.126], ["Si", 0.9997, 0.9998, 0.0872], ["Si", 0.249, 0.253, 0.0841], ["Si", 0.9987, 0.5014, 0.082], ["Si", 0.2532, 0.7478, 0.0832], ["Si", 0.5012, 0.9998, 0.0831], ["Si", 0.7467, 0.254, 0.0835], ["Si", 0.499, 0.5041, 0.0832], ["Si", 0.7529, 0.7456, 0.0841], ["Si", 0.1236, 0.3756, 0.0398], ["Si", 0.3824, 0.1359, 0.0427], ["Si", 0.1264, 0.8802, 0.046], ["Si", 0.3764, 0.6267, 0.038], ["Si", 0.6291, 0.3862, 0.0406], ["Si", 0.8716, 0.119, 0.0461], ["Si", 0.6238, 0.8655, 0.0428], ["Si", 0.8798, 0.6302, 0.0384], ["Si", 0.0166, 0.2162, 0.0052], ["Si", 0.2317, 0.0269, 0.0076], ["Si", 0.9928, 0.7827, 0.0003], ["Si", 0.2696, 0.479, 0.9976], ["Si", 0.485, 0.2833, 0.9997], ["Si", 0.7734, 0.9696, 0.0056], ["Si", 0.5237, 0.7318, 0.995], ["Si", 0.7338, 0.5273, 0.9961], ["O", 0.6181, 0.704, 0.5966], ["O", 0.7487, 0.5429, 0.8725], ["O", 0.311, 0.2692, 0.4574], ["O", 0.2126, 0.531, 0.9554], ["Al", 0.6256, 0.1188, 0.9344], ["O", 0.2311, 0.4527, 0.5072], ["O", 0.3577, 0.5679, 0.7735], ["O", 0.3996, 0.357, 0.6484], ["O", 0.6063, 0.1158, 0.5471], ["O", 0.123, 0.9046, 0.8316], ["O", 0.7043, 0.0248, 0.9665], ["O", 0.0973, 0.6448, 0.6971], ["Ta", 0.9067, 0.1924, 0.9066], ["O", 0.3585, 0.2621, 0.7711], ["Ta", 0.4809, 0.045, 0.6915], ["O", 0.259, 0.7884, 0.4642], ["Al", 0.3694, 0.3844, 0.4873], ["O", 0.5061, 0.4316, 0.7213], ["O", 0.4336, 0.5287, 0.5804], ["Al", 0.1171, 0.6283, 0.9281], ["O", 0.7271, 0.9584, 0.601], ["Ta", 0.0691, 0.4922, 0.5088], ["O", 0.235, 0.0187, 0.618], ["O", 0.8698, 0.0784, 0.7201], ["Al", 0.866, 0.4852, 0.9075], ["O", 0.554, 0.2396, 0.9584], ["O", 0.3058, 0.9521, 0.8867], ["O", 0.5878, 0.5271, 0.8004], ["O", 0.1222, 0.6233, 0.4328], ["O", 0.894, 0.9436, 0.8068], ["O", 0.3294, 0.6583, 0.7023], ["O", 0.4117, 0.7578, 0.8293], ["O", 0.0031, 0.9505, 0.4632], ["O", 0.7439, 0.1502, 0.8981], ["O", 0.4592, 0.3309, 0.5285], ["O", 0.3208, 0.1433, 0.691], ["O", 0.6985, 0.9082, 0.7584], ["Ta", 0.7, 0.7865, 0.7157], ["Ta", 0.6722, 0.1319, 0.6002], ["O", 0.3012, 0.4585, 0.8438], ["O", 0.9018, 0.6893, 0.8236], ["Ta", 0.931, 0.2156, 0.6735], ["O", 0.2506, 0.1495, 0.8556], ["O", 0.1669, 0.6848, 0.7937], ["Al", 0.1608, 0.0111, 0.8701], ["O", 0.6274, 0.628, 0.9824], ["O", 0.1986, 0.8447, 0.5469], ["O", 0.4953, 0.0058, 0.8273], ["O", 0.4749, 0.7956, 0.9524], ["Ta", 0.504, 0.1488, 0.7844], ["O", 0.6038, 0.121, 0.4338], ["O", 0.736, 0.2762, 0.4729], ["O", 0.6002, 0.3014, 0.6023], ["O", 0.6726, 0.1555, 0.7863], ["O", 0.7772, 0.0413, 0.491], ["O", 0.4983, 0.0411, 0.9122], ["Ta", 0.2856, 0.6366, 0.8343], ["Ta", 0.8215, 0.0637, 0.7731], ["Al", 0.2064, 0.0333, 0.6713], ["Ta", 0.5344, 0.8495, 0.801], ["Al", 0.397, 0.9213, 0.933], ["Ta", 0.3821, 0.3174, 0.7013], ["O", 0.4523, 0.9469, 0.4632], ["O", 0.8831, 0.8802, 0.9878], ["O", 0.4719, 0.9982, 0.7547], ["Al", 0.4686, 0.6835, 0.5784], ["O", 0.9949, 0.569, 0.9027], ["O", 0.9124, 0.1959, 0.7943], ["O", 0.1231, 0.308, 0.8033], ["O", 0.8098, 0.7959, 0.4488], ["Al", 0.9541, 0.2658, 0.5758], ["O", 0.5358, 0.0914, 0.6398], ["O", 0.4554, 0.2194, 0.8386], ["O", 0.1237, 0.9215, 0.6995], ["O", 0.9277, 0.3258, 0.7209], ["O", 0.5783, 0.662, 0.69], ["Al", 0.7225, 0.1767, 0.5146], ["Ta", 0.2804, 0.2974, 0.8234], ["Ta", 0.9619, 0.3594, 0.7767], ["O", 0.3877, 0.7434, 0.6212], ["O", 0.4989, 0.763, 0.7516], ["Ta", 0.4489, 0.3603, 0.5842], ["O", 0.5782, 0.8891, 0.6843], ["O", 0.631, 0.6304, 0.4328], ["O", 0.8396, 0.7992, 0.6821], ["O", 0.7908, 0.1551, 0.646], ["O", 0.3744, 0.3766, 0.9853], ["O", 0.4412, 0.7763, 0.5352], ["Ta", 0.7499, 0.7975, 0.5807], ["O", 0.5245, 0.197, 0.7212], ["O", 0.8352, 0.4554, 0.7965], ["O", 0.0268, 0.0802, 0.8887], ["O", 0.6591, 0.7626, 0.8254], ["O", 0.8903, 0.7096, 0.5925], ["O", 0.0691, 0.7476, 0.9595], ["O", 0.9113, 0.343, 0.882], ["O", 0.0766, 0.1342, 0.6713], ["Ta", 0.4312, 0.7633, 0.6744], ["O", 0.2913, 0.9662, 0.9678], ["Ta", 0.0229, 0.7953, 0.6857], ["O", 0.2462, 0.4183, 0.7154], ["Ta", 0.0073, 0.8091, 0.8031], ["O", 0.9949, 0.3902, 0.545], ["O", 0.7363, 0.8008, 0.5245], ["Ta", 0.2255, 0.1101, 0.5709], ["O", 0.214, 0.6742, 0.8824], ["O", 0.3008, 0.2556, 0.5846], ["O", 0.1308, 0.1267, 0.4329], ["O", 0.0643, 0.4964, 0.7626], ["O", 0.1259, 0.1229, 0.9906], ["Al", 0.4069, 0.077, 0.869], ["Ta", 0.2018, 0.5724, 0.7386], ["O", 0.9783, 0.4648, 0.4602], ["Ta", 0.859, 0.8998, 0.4918], ["O", 0.9848, 0.7978, 0.7471], ["Ta", 0.0536, 0.7854, 0.5701], ["O", 0.0543, 0.6471, 0.534], ["O", 0.0635, 0.1517, 0.5636], ["O", 0.7943, 0.4692, 0.9549], ["O", 0.3096, 0.0422, 0.5254], ["O", 0.9474, 0.8991, 0.5459], ["O", 0.9415, 0.2376, 0.9606], ["O", 0.456, 0.4918, 0.4623], ["O", 0.7146, 0.6473, 0.7507], ["O", 0.9623, 0.3134, 0.6277], ["Ta", 0.7484, 0.5977, 0.8207], ["O", 0.0743, 0.8041, 0.6288], ["Ta", 0.5274, 0.5772, 0.7496], ["Ta", 0.3439, 0.8794, 0.5041], ["O", 0.8095, 0.2072, 0.5616], ["O", 0.351, 0.9228, 0.6824]]}, "definitions": "The barrier for holes is the channel's valence edge less the insulator's, and that for electrons is the insulator's conduction edge less the channel's. By our own rule, the glass's valence edge passes over one filled level for every 20 anions, which in oxides usually puts it 0.2 to 0.7 eV under the highest, and with nitrogen can put it further. Its conduction edge passes over up to as many empty levels that are spread over fewer than ten atoms.", "run_times": ["r²SCAN and HSE06 on the channel's crystal in our DFT code (8 atoms): 26 s on 16 vCPUs (Intel Xeon).", "melt, quench and vibrations of the glass with PET-MAD, 6 runs (96 atoms): 1,826 to 2,094 s each on 4 vCPUs (AMD EPYC).", "r²SCAN relaxation of the glass in our DFT code, 6 runs (96 atoms): 164 to 780 s each on 16 vCPUs (AMD EPYC).", "levels of the glass in our DFT code, once with HSE06 and twice with dielectric-dependent PBE0, 6 runs (96 atoms): 174 to 640 s each on 16 vCPUs (AMD EPYC, Intel Xeon).", "melt and quench of the insulator on the channel with PET-MAD, 10 runs (219 atoms): 446 to 1,293 s each on 16 vCPUs (AMD EPYC, Intel Xeon).", "r²SCAN relaxation of the stack in our DFT code, 10 runs (219 atoms): 100 to 221 s each on 16 vCPUs (AMD EPYC, Intel Xeon)."]}